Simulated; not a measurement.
{"material": "amorphous Zr₁O₁.₂₂N₀.₅₂ on SiGe", "family": "amorphous insulators on silicon, germanium and other cubic channels", "design": {"channel": "SiGe", "host": "Zr", "guest": null, "share": 0.3, "nitrogen": 0.3}, "what": "one periodic stack of amorphous Zr₁O₁.₂₂N₀.₅₂ and SiGe(001), with two interfaces", "formula": "Zr45Ge44N28O64Si44", "method": "A stack is periodic, with two abrupt interfaces on SiGe(001), and has no native oxide, interlayer, hydrogen or fixed charge. The insulator has just enough extra anions to take the electrons of the faces' cut bonds. The channel is an unstrained, ordered cell of eight atoms, and not a random alloy. The insulator was melted and quenched between the faces by the learned potential PET-MAD, with every mass set to 25 u, under restraints that keep the channel whole, its back bonds free of anions, the anions apart and the film unpolarised. Then r²SCAN relaxed it for up to about eight steps at one k-point, with the channel's inner planes held, and lined up the two sides by the potentials at their atoms. The insulator's edges are medians over 6 cells of the glass alone, which PET-MAD quenched and r²SCAN relaxed. They are from PBE0 with 1/ε∞ of exact exchange, in one snapshot of PET-MAD's zero-point and 300 K vibrations. The channel's edges are HSE06's at r²SCAN's lattice, with the valence edge raised as spin–orbit coupling raises r²SCAN's. The code is our DFT code, but for the channel's lattice and spin–orbit shift and the glass's ε∞, which are VASP's.", "check_against_measurements": {"summary": "This method failed its check, against internal photoemission from one group on 12 channels and photoemission from seven groups on silicon. Between channels, a change in the insulator's conduction edge over the channel's valence edge was 0.68 eV off (root mean square), where 0.5 was allowed and predicting no change gives 0.70. A change of insulator was 0.69 eV off for electrons, against 0.64, and 0.87 for holes, against 0.92. Without silica, both were about twice as far off as predicting no change. Against internal photoemission, the conduction edges of insulators other than silica lay 0.5 eV too low on silicon, on average, and 0.5 eV too high on germanium. Barriers for holes were 0.7 eV too high on average, and Al₂O₃'s and HfO₂'s on silicon 0.9 to 2.3 eV too high. Nine of the alloy channels weren't compared, SiGe among them. The channel's gap, which the barrier for electrons subtracts, is unchecked, as are the density, the permittivity and the bonds.", "properties": {}}, "caveats": ["The potential feels no long-range field, and it sets where the ions near the interface end up, and so the interface's dipole. Melting eight pairs again in r²SCAN moved their mean barriers by up to 0.7 eV, and the standard errors leave that out.", "A stack has a gap if r²SCAN gives it over 0.3 eV at its one k-point. The others are averaged in, and the mean is unsound if they are the majority.", "By our own rule, a cell is partly crystallised if its cations' strongest Bragg peak is over half a perfect crystal's. Glassy ones have 0.15 to 0.4 of it, and some lie between.", "The hybrid's gaps of these glasses can miss those of real films by about 2 eV either way. Silica's is 9.9 eV against a measured 8.9 (Afanas'ev and Stesmans, 2000)."], "this_stack": {"electron_barrier_ev": 0.787, "hole_barrier_ev": 2.274, "r2scan_gap_at_one_k_point_ev": 0.954}, "mean_of_all_stacks": {"electron_barrier_ev": 1.036, "hole_barrier_ev": 2.025, "percent_with_a_gap": 100.0}, "partly_crystallised": false, "strongest_bragg_peak_of_the_cations": 0.258, "mean_atom_of_the_channel_faces": {"bonds_to_insulator_anions": 2.0, "bonds_to_insulator_cations": 0.062, "bonds_along_the_face": 0.0, "share_with_under_four_bonds": 0.0}, "largest_force_left_ev_angstrom": 0.212, "quench_ps": 13.8, "structure_from_learned_potential": {"lattice_angstrom": [[11.106, 0.0, 0.0], [0.0, 11.106, 0.0], [0.0, 0.0, 30.4]], "sites_fractional": [["Si", 0.9878, 0.9901, 0.4648], ["Ge", 0.247, 0.2772, 0.462], ["Si", 0.9959, 0.4811, 0.4563], ["Ge", 0.3026, 0.7468, 0.4646], ["Si", 0.4939, 0.959, 0.4646], ["Ge", 0.7933, 0.2719, 0.4584], ["Si", 0.479, 0.473, 0.4602], ["Ge", 0.7927, 0.7794, 0.4501], ["Si", 0.1245, 0.3777, 0.4081], ["Ge", 0.3756, 0.1147, 0.421], ["Si", 0.1308, 0.8677, 0.4219], ["Ge", 0.3931, 0.616, 0.4096], ["Si", 0.622, 0.3662, 0.4167], ["Ge", 0.8938, 0.1232, 0.4111], ["Si", 0.6247, 0.8747, 0.4108], ["Ge", 0.8981, 0.6248, 0.4076], ["Si", 0.0065, 0.251, 0.3641], ["Ge", 0.2452, 0.9996, 0.3708], ["Si", 0.0173, 0.756, 0.366], ["Ge", 0.2497, 0.5049, 0.3651], ["Si", 0.5006, 0.2411, 0.3697], ["Ge", 0.7495, 0.0054, 0.3667], ["Si", 0.5077, 0.7495, 0.3649], ["Ge", 0.745, 0.5009, 0.3686], ["Si", 0.1223, 0.125, 0.3197], ["Ge", 0.3778, 0.375, 0.3197], ["Si", 0.1223, 0.625, 0.3197], ["Ge", 0.3778, 0.875, 0.3197], ["Si", 0.6223, 0.125, 0.3197], ["Ge", 0.8778, 0.375, 0.3197], ["Si", 0.6223, 0.625, 0.3197], ["Ge", 0.8778, 0.875, 0.3197], ["Si", 0.0027, 0.0, 0.274], ["Ge", 0.2472, 0.25, 0.274], ["Si", 0.0027, 0.5, 0.274], ["Ge", 0.2472, 0.75, 0.274], ["Si", 0.5027, 0.0, 0.274], ["Ge", 0.7472, 0.25, 0.274], ["Si", 0.5027, 0.5, 0.274], ["Ge", 0.7472, 0.75, 0.274], ["Si", 0.1223, 0.375, 0.2283], ["Ge", 0.3778, 0.125, 0.2283], ["Si", 0.1223, 0.875, 0.2283], ["Ge", 0.3778, 0.625, 0.2283], ["Si", 0.6223, 0.375, 0.2283], ["Ge", 0.8778, 0.125, 0.2283], ["Si", 0.6223, 0.875, 0.2283], ["Ge", 0.8778, 0.625, 0.2283], ["Si", 0.0027, 0.25, 0.1827], ["Ge", 0.2472, 0.0, 0.1827], ["Si", 0.0027, 0.75, 0.1827], ["Ge", 0.2472, 0.5, 0.1827], ["Si", 0.5027, 0.25, 0.1827], ["Ge", 0.7472, 0.0, 0.1827], ["Si", 0.5027, 0.75, 0.1827], ["Ge", 0.7472, 0.5, 0.1827], ["Si", 0.1223, 0.125, 0.137], ["Ge", 0.3778, 0.375, 0.137], ["Si", 0.1223, 0.625, 0.137], ["Ge", 0.3778, 0.875, 0.137], ["Si", 0.6223, 0.125, 0.137], ["Ge", 0.8778, 0.375, 0.137], ["Si", 0.6223, 0.625, 0.137], ["Ge", 0.8778, 0.875, 0.137], ["Si", 0.9989, 0.0029, 0.0921], ["Ge", 0.2529, 0.2426, 0.0927], ["Si", 0.9975, 0.5071, 0.0907], ["Ge", 0.2471, 0.7508, 0.0866], ["Si", 0.5035, 0.9981, 0.0905], ["Ge", 0.7414, 0.255, 0.0894], ["Si", 0.4929, 0.5124, 0.0912], ["Ge", 0.7519, 0.7436, 0.089], ["Si", 0.1292, 0.38, 0.0537], ["Ge", 0.372, 0.111, 0.044], ["Si", 0.1044, 0.8731, 0.0443], ["Ge", 0.388, 0.6377, 0.0364], ["Si", 0.6016, 0.3822, 0.047], ["Ge", 0.8813, 0.1326, 0.0463], ["Si", 0.6277, 0.8759, 0.0457], ["Ge", 0.8729, 0.6172, 0.0368], ["Si", 0.0222, 0.2552, 0.0078], ["Ge", 0.2027, 0.0234, 0.9986], ["Si", 0.9761, 0.7704, 0.9929], ["Ge", 0.2696, 0.469, 0.0025], ["Si", 0.4737, 0.2603, 0.0028], ["Ge", 0.7703, 0.989, 0.0004], ["Si", 0.5341, 0.7624, 0.9899], ["Ge", 0.7019, 0.5089, 0.9927], ["N", 0.036, 0.166, 0.7757], ["O", 0.3473, 0.6592, 0.7128], ["O", 0.1301, 0.9965, 0.6159], ["Zr", 0.3774, 0.1594, 0.8286], ["Zr", 0.0915, 0.8107, 0.6073], ["O", 0.6263, 0.654, 0.9687], ["O", 0.4845, 0.7022, 0.8534], ["O", 0.5322, 0.1409, 0.7868], ["N", 0.7415, 0.6856, 0.8459], ["N", 0.6981, 0.4102, 0.9447], ["O", 0.0439, 0.064, 0.5069], ["Zr", 0.2395, 0.4665, 0.5308], ["O", 0.851, 0.1464, 0.6854], ["O", 0.7968, 0.0039, 0.8148], ["Zr", 0.8906, 0.824, 0.8122], ["Zr", 0.4656, 0.1629, 0.7232], ["Zr", 0.617, 0.7484, 0.8961], ["N", 0.9163, 0.2076, 0.8787], ["Zr", 0.1892, 0.0811, 0.5521], ["N", 0.5417, 0.8346, 0.7688], ["O", 0.1904, 0.5004, 0.9532], ["O", 0.0569, 0.551, 0.4994], ["O", 0.4695, 0.3271, 0.8373], ["O", 0.1703, 0.4747, 0.5985], ["Zr", 0.7238, 0.2899, 0.6457], ["Zr", 0.1448, 0.9931, 0.7725], ["Zr", 0.9616, 0.283, 0.541], ["N", 0.3358, 0.156, 0.6068], ["O", 0.7314, 0.0371, 0.9462], ["O", 0.8057, 0.1901, 0.5137], ["Zr", 0.5641, 0.327, 0.9045], ["Zr", 0.5431, 0.0112, 0.6326], ["Zr", 0.8544, 0.1052, 0.7512], ["O", 0.4869, 0.654, 0.5795], ["Zr", 0.7295, 0.0306, 0.5374], ["Zr", 0.4754, 0.5091, 0.7166], ["O", 0.1005, 0.1346, 0.6848], ["Zr", 0.8061, 0.052, 0.8826], ["O", 0.6788, 0.8586, 0.5572], ["O", 0.2028, 0.9101, 0.7062], ["O", 0.2205, 0.7426, 0.8873], ["Zr", 0.959, 0.0925, 0.6335], ["O", 0.1966, 0.2115, 0.8599], ["O", 0.622, 0.4679, 0.6708], ["Zr", 0.1099, 0.5902, 0.9072], ["O", 0.722, 0.3975, 0.8557], ["O", 0.6198, 0.3458, 0.5954], ["Zr", 0.9687, 0.7713, 0.7096], ["N", 0.4301, 0.9928, 0.6898], ["O", 0.5498, 0.2035, 0.9623], ["O", 0.8044, 0.7118, 0.6719], ["N", 0.899, 0.3838, 0.4822], ["O", 0.5208, 0.336, 0.7358], ["O", 0.5955, 0.6543, 0.7172], ["O", 0.6057, 0.1095, 0.579], ["Zr", 0.1701, 0.2635, 0.7326], ["O", 0.2878, 0.6581, 0.8078], ["O", 0.7349, 0.6324, 0.5796], ["N", 0.0445, 0.6415, 0.6543], ["Zr", 0.3731, 0.8378, 0.7246], ["Zr", 0.3509, 0.7905, 0.5625], ["O", 0.2055, 0.4954, 0.8581], ["Zr", 0.3286, 0.8206, 0.8397], ["N", 0.378, 0.4718, 0.6575], ["Zr", 0.4512, 0.2131, 0.5587], ["O", 0.9947, 0.6702, 0.829], ["O", 0.8509, 0.993, 0.5889], ["N", 0.1315, 0.1722, 0.9839], ["Zr", 0.6171, 0.6649, 0.7922], ["O", 0.6682, 0.8931, 0.6508], ["Zr", 0.273, 0.335, 0.628], ["N", 0.1528, 0.2979, 0.5166], ["O", 0.1979, 0.8888, 0.5508], ["N", 0.8072, 0.7445, 0.7547], ["O", 0.2123, 0.413, 0.7664], ["O", 0.3612, 0.3413, 0.9805], ["O", 0.6991, 0.0005, 0.7404], ["O", 0.8625, 0.9181, 0.4816], ["Zr", 0.7579, 0.557, 0.7067], ["N", 0.2185, 0.9991, 0.9361], ["O", 0.2799, 0.6533, 0.5152], ["O", 0.4033, 0.183, 0.9025], ["Zr", 0.6031, 0.9779, 0.8081], ["Zr", 0.6281, 0.3544, 0.7941], ["Zr", 0.5326, 0.0239, 0.9128], ["Zr", 0.134, 0.5632, 0.7929], ["N", 0.3574, 0.3961, 0.4805], ["N", 0.4998, 0.5226, 0.7879], ["O", 0.9569, 0.8855, 0.6536], ["N", 0.7424, 0.504, 0.7724], ["O", 0.763, 0.2414, 0.7736], ["N", 0.0452, 0.7373, 0.9452], ["Zr", 0.6801, 0.8364, 0.7156], ["Zr", 0.0357, 0.2651, 0.8319], ["O", 0.1311, 0.389, 0.6754], ["N", 0.9806, 0.9119, 0.7597], ["N", 0.7744, 0.6733, 0.4948], ["N", 0.4345, 0.9883, 0.8498], ["O", 0.8723, 0.872, 0.9833], ["Zr", 0.6205, 0.6926, 0.5301], ["Zr", 0.0043, 0.472, 0.6367], ["O", 0.083, 0.6571, 0.7406], ["O", 0.9355, 0.4442, 0.5739], ["N", 0.51, 0.8526, 0.9456], ["O", 0.3444, 0.1159, 0.5209], ["Zr", 0.5113, 0.489, 0.6075], ["Zr", 0.2322, 0.606, 0.6626], ["Zr", 0.3912, 0.5171, 0.8436], ["O", 0.8506, 0.4231, 0.6725], ["O", 0.0716, 0.1989, 0.5905], ["Zr", 0.8569, 0.3558, 0.9169], ["O", 0.6423, 0.1605, 0.8789], ["N", 0.4285, 0.8381, 0.4931], ["O", 0.5443, 0.5479, 0.4993], ["Zr", 0.233, 0.1809, 0.9244], ["O", 0.1594, 0.9323, 0.8387], ["O", 0.5907, 0.0351, 0.4943], ["Zr", 0.8959, 0.6034, 0.5379], ["Zr", 0.8446, 0.5334, 0.8314], ["O", 0.5914, 0.1748, 0.6695], ["O", 0.9945, 0.4313, 0.8089], ["O", 0.8533, 0.2321, 0.605], ["Zr", 0.8041, 0.807, 0.607], ["O", 0.949, 0.3335, 0.9716], ["O", 0.3162, 0.2298, 0.688], ["O", 0.432, 0.9196, 0.596], ["O", 0.4723, 0.4837, 0.9004], ["N", 0.6525, 0.9153, 0.8745], ["Zr", 0.252, 0.052, 0.6625], ["O", 0.9453, 0.4992, 0.8945], ["N", 0.9523, 0.7478, 0.5709], ["N", 0.2888, 0.1434, 0.7671], ["Zr", 0.1032, 0.8803, 0.9029], ["N", 0.2593, 0.7338, 0.6196], ["O", 0.9336, 0.9146, 0.8781], ["O", 0.2993, 0.8855, 0.7793], ["N", 0.383, 0.3869, 0.5734]]}, "structure_after_r2scan": {"lattice_angstrom": [[11.106, 0.0, 0.0], [0.0, 11.106, 0.0], [0.0, 0.0, 30.4]], "sites_fractional": [["Si", 0.9929, 0.9759, 0.4569], ["Ge", 0.2464, 0.2765, 0.4604], ["Si", 0.9889, 0.4851, 0.4563], ["Ge", 0.3039, 0.7481, 0.4654], ["Si", 0.4901, 0.9607, 0.4629], ["Ge", 0.7936, 0.2657, 0.458], ["Si", 0.4756, 0.4678, 0.4633], ["Ge", 0.7826, 0.7792, 0.4469], ["Si", 0.1241, 0.3826, 0.4086], ["Ge", 0.3691, 0.1135, 0.4209], ["Si", 0.1358, 0.8595, 0.4176], ["Ge", 0.3913, 0.6109, 0.4112], ["Si", 0.6209, 0.363, 0.4189], ["Ge", 0.8937, 0.1205, 0.4099], ["Si", 0.6192, 0.8771, 0.4089], ["Ge", 0.8901, 0.6253, 0.4073], ["Si", 0.0067, 0.2528, 0.3642], ["Ge", 0.2454, 0.9975, 0.3688], ["Si", 0.0139, 0.7513, 0.3649], ["Ge", 0.2492, 0.5046, 0.3642], ["Si", 0.499, 0.2411, 0.3701], ["Ge", 0.7486, 0.0045, 0.3653], ["Si", 0.5047, 0.7462, 0.3648], ["Ge", 0.7422, 0.4967, 0.3685], ["Si", 0.1223, 0.125, 0.3197], ["Ge", 0.3778, 0.375, 0.3197], ["Si", 0.1223, 0.625, 0.3197], ["Ge", 0.3778, 0.875, 0.3197], ["Si", 0.6223, 0.125, 0.3197], ["Ge", 0.8778, 0.375, 0.3197], ["Si", 0.6223, 0.625, 0.3197], ["Ge", 0.8778, 0.875, 0.3197], ["Si", 0.0027, 0.0, 0.274], ["Ge", 0.2472, 0.25, 0.274], ["Si", 0.0027, 0.5, 0.274], ["Ge", 0.2472, 0.75, 0.274], ["Si", 0.5027, 0.0, 0.274], ["Ge", 0.7472, 0.25, 0.274], ["Si", 0.5027, 0.5, 0.274], ["Ge", 0.7472, 0.75, 0.274], ["Si", 0.1223, 0.375, 0.2283], ["Ge", 0.3778, 0.125, 0.2283], ["Si", 0.1223, 0.875, 0.2283], ["Ge", 0.3778, 0.625, 0.2283], ["Si", 0.6223, 0.375, 0.2283], ["Ge", 0.8778, 0.125, 0.2283], ["Si", 0.6223, 0.875, 0.2283], ["Ge", 0.8778, 0.625, 0.2283], ["Si", 0.0027, 0.25, 0.1827], ["Ge", 0.2472, 0.0, 0.1827], ["Si", 0.0027, 0.75, 0.1827], ["Ge", 0.2472, 0.5, 0.1827], ["Si", 0.5027, 0.25, 0.1827], ["Ge", 0.7472, 0.0, 0.1827], ["Si", 0.5027, 0.75, 0.1827], ["Ge", 0.7472, 0.5, 0.1827], ["Si", 0.1223, 0.125, 0.137], ["Ge", 0.3778, 0.375, 0.137], ["Si", 0.1223, 0.625, 0.137], ["Ge", 0.3778, 0.875, 0.137], ["Si", 0.6223, 0.125, 0.137], ["Ge", 0.8778, 0.375, 0.137], ["Si", 0.6223, 0.625, 0.137], ["Ge", 0.8778, 0.875, 0.137], ["Si", 0.9976, 0.0045, 0.0919], ["Ge", 0.2492, 0.2461, 0.093], ["Si", 0.9963, 0.5083, 0.0906], ["Ge", 0.2467, 0.7509, 0.0864], ["Si", 0.5025, 0.9986, 0.0909], ["Ge", 0.7397, 0.2563, 0.0897], ["Si", 0.4921, 0.5126, 0.0911], ["Ge", 0.7509, 0.7448, 0.089], ["Si", 0.1241, 0.3799, 0.0525], ["Ge", 0.3695, 0.1131, 0.0452], ["Si", 0.1055, 0.875, 0.0439], ["Ge", 0.3864, 0.6373, 0.0349], ["Si", 0.6001, 0.3832, 0.0465], ["Ge", 0.8785, 0.1346, 0.0459], ["Si", 0.6266, 0.8771, 0.0457], ["Ge", 0.8727, 0.6197, 0.0362], ["Si", 0.0171, 0.256, 0.0065], ["Ge", 0.2042, 0.0262, 0.9984], ["Si", 0.9753, 0.774, 0.9929], ["Ge", 0.2656, 0.4674, 0.0016], ["Si", 0.4701, 0.2601, 0.0035], ["Ge", 0.7704, 0.9884, 0.0011], ["Si", 0.5343, 0.7642, 0.9899], ["Ge", 0.7011, 0.5114, 0.9926], ["N", 0.0395, 0.1795, 0.7751], ["O", 0.3472, 0.6848, 0.7132], ["O", 0.1184, 0.0007, 0.6177], ["Zr", 0.3781, 0.1728, 0.8306], ["Zr", 0.0704, 0.8136, 0.6094], ["O", 0.63, 0.6602, 0.9681], ["O", 0.4901, 0.7111, 0.8548], ["O", 0.528, 0.1519, 0.7873], ["N", 0.7481, 0.6991, 0.8443], ["N", 0.6961, 0.4162, 0.9438], ["O", 0.0643, 0.0425, 0.4962], ["Zr", 0.223, 0.4704, 0.5298], ["O", 0.8647, 0.1317, 0.6913], ["O", 0.7942, 0.0104, 0.8171], ["Zr", 0.8904, 0.8338, 0.8157], ["Zr", 0.4591, 0.181, 0.724], ["Zr", 0.6254, 0.758, 0.8974], ["N", 0.9144, 0.2175, 0.8763], ["Zr", 0.1722, 0.07, 0.5487], ["N", 0.5387, 0.8474, 0.7698], ["O", 0.1899, 0.4958, 0.9507], ["O", 0.0409, 0.5498, 0.5026], ["O", 0.4737, 0.3373, 0.8385], ["O", 0.1127, 0.4216, 0.5876], ["Zr", 0.6963, 0.3153, 0.6425], ["Zr", 0.1432, 0.0063, 0.7753], ["Zr", 0.9663, 0.3133, 0.5412], ["N", 0.3125, 0.1792, 0.6058], ["O", 0.7303, 0.0426, 0.9473], ["O", 0.8025, 0.1954, 0.5146], ["Zr", 0.5586, 0.3308, 0.9065], ["Zr", 0.5249, 0.0259, 0.6313], ["Zr", 0.8558, 0.1104, 0.7551], ["O", 0.4774, 0.6743, 0.5803], ["Zr", 0.7062, 0.0534, 0.5402], ["Zr", 0.4631, 0.5217, 0.7185], ["O", 0.1055, 0.1831, 0.674], ["Zr", 0.8054, 0.0609, 0.8844], ["O", 0.6537, 0.8781, 0.5572], ["O", 0.1964, 0.9395, 0.7098], ["O", 0.2219, 0.7505, 0.8882], ["Zr", 0.9439, 0.0976, 0.6333], ["O", 0.1945, 0.225, 0.8631], ["O", 0.6045, 0.4893, 0.669], ["Zr", 0.1123, 0.5968, 0.9071], ["O", 0.7307, 0.4123, 0.8539], ["O", 0.5905, 0.3666, 0.5935], ["Zr", 0.9591, 0.7876, 0.7107], ["N", 0.4222, 0.0145, 0.6904], ["O", 0.5473, 0.204, 0.963], ["O", 0.785, 0.7302, 0.6714], ["N", 0.8955, 0.3814, 0.479], ["O", 0.5273, 0.3508, 0.7355], ["O", 0.5882, 0.6648, 0.7202], ["O", 0.5717, 0.1293, 0.5758], ["Zr", 0.1692, 0.2829, 0.7322], ["O", 0.2916, 0.6769, 0.8082], ["O", 0.7168, 0.6562, 0.5784], ["N", 0.0183, 0.6511, 0.6554], ["Zr", 0.3667, 0.861, 0.7261], ["Zr", 0.3291, 0.7899, 0.5703], ["O", 0.2069, 0.5063, 0.8546], ["Zr", 0.3313, 0.8349, 0.8415], ["N", 0.3565, 0.4905, 0.6611], ["Zr", 0.4207, 0.2395, 0.555], ["O", 0.9984, 0.681, 0.8256], ["O", 0.8191, 0.0071, 0.593], ["N", 0.1233, 0.1686, 0.983], ["Zr", 0.6134, 0.676, 0.7932], ["O", 0.6409, 0.9021, 0.6515], ["Zr", 0.2511, 0.3504, 0.6297], ["N", 0.1466, 0.3024, 0.5115], ["O", 0.1784, 0.8816, 0.553], ["N", 0.8068, 0.7562, 0.7531], ["O", 0.2268, 0.4479, 0.7559], ["O", 0.3539, 0.3343, 0.979], ["O", 0.6958, 0.01, 0.7425], ["O", 0.8735, 0.9004, 0.474], ["Zr", 0.7484, 0.5741, 0.7064], ["N", 0.2294, 0.0075, 0.9356], ["O", 0.272, 0.6569, 0.5154], ["O", 0.405, 0.192, 0.9023], ["Zr", 0.6019, 0.9907, 0.8086], ["Zr", 0.632, 0.3643, 0.7946], ["Zr", 0.532, 0.0297, 0.9154], ["Zr", 0.1414, 0.58, 0.7914], ["N", 0.3636, 0.3796, 0.4867], ["N", 0.4978, 0.5333, 0.7898], ["O", 0.9452, 0.897, 0.6556], ["N", 0.74, 0.5176, 0.7721], ["O", 0.7632, 0.2515, 0.7756], ["N", 0.0453, 0.7402, 0.9449], ["Zr", 0.6719, 0.8498, 0.7159], ["Zr", 0.0376, 0.2784, 0.8323], ["O", 0.1205, 0.4295, 0.675], ["N", 0.979, 0.9239, 0.7632], ["N", 0.751, 0.6822, 0.4934], ["N", 0.437, 0.0006, 0.8511], ["O", 0.8712, 0.8734, 0.9809], ["Zr", 0.5943, 0.7136, 0.5257], ["Zr", 0.9781, 0.4832, 0.6355], ["O", 0.0997, 0.6786, 0.7361], ["O", 0.8908, 0.464, 0.5745], ["N", 0.5118, 0.8571, 0.9459], ["O", 0.3303, 0.1173, 0.521], ["Zr", 0.4856, 0.5116, 0.6096], ["Zr", 0.2043, 0.6135, 0.6768], ["Zr", 0.3941, 0.5311, 0.8458], ["O", 0.8316, 0.4375, 0.6727], ["O", 0.0301, 0.1692, 0.5756], ["Zr", 0.8542, 0.3653, 0.9148], ["O", 0.6458, 0.1729, 0.8805], ["N", 0.4324, 0.8372, 0.493], ["O", 0.53, 0.5534, 0.5017], ["Zr", 0.2357, 0.1936, 0.9275], ["O", 0.161, 0.9411, 0.8413], ["O", 0.5889, 0.0405, 0.4903], ["Zr", 0.8714, 0.6214, 0.5383], ["Zr", 0.8493, 0.5434, 0.8285], ["O", 0.5834, 0.187, 0.6673], ["O", 0.0035, 0.4431, 0.8037], ["O", 0.8402, 0.2491, 0.613], ["Zr", 0.777, 0.8189, 0.6066], ["O", 0.9457, 0.333, 0.9693], ["O", 0.3153, 0.251, 0.6893], ["O", 0.3889, 0.9343, 0.6049], ["O", 0.4682, 0.4884, 0.9028], ["N", 0.6511, 0.9254, 0.8756], ["Zr", 0.2455, 0.0702, 0.6589], ["O", 0.9522, 0.5028, 0.8912], ["N", 0.9308, 0.7654, 0.5711], ["N", 0.2859, 0.169, 0.7689], ["Zr", 0.1071, 0.8891, 0.9052], ["N", 0.2327, 0.7182, 0.621], ["O", 0.9358, 0.9235, 0.8792], ["O", 0.303, 0.9104, 0.7821], ["N", 0.3544, 0.4135, 0.5765]]}, "definitions": "The barrier for holes is the channel's valence edge less the insulator's, and that for electrons is the insulator's conduction edge less the channel's. By our own rule, the glass's valence edge passes over one filled level for every 20 anions, which in oxides usually puts it 0.2 to 0.7 eV under the highest, and with nitrogen can put it further. Its conduction edge passes over up to as many empty levels that are spread over fewer than ten atoms.", "run_times": ["r²SCAN and HSE06 on the channel's crystal in our DFT code (8 atoms): 40 s on 16 vCPUs (AMD EPYC).", "melt, quench and vibrations of the glass with PET-MAD, 6 runs (104 atoms): 971 to 1,063 s each on 4 vCPUs (Intel Xeon).", "r²SCAN relaxation of the glass in our DFT code, 6 runs (104 atoms): 170 to 737 s each on 16 vCPUs (AMD EPYC, Intel Xeon).", "levels of the glass in our DFT code, once with HSE06 and twice with dielectric-dependent PBE0, 6 runs (104 atoms): 196 to 288 s each on 16 vCPUs (AMD EPYC).", "melt and quench of the insulator on the channel with PET-MAD, 10 runs (225 atoms): 432 to 1,159 s each on 16 vCPUs (AMD EPYC, Intel Xeon).", "r²SCAN relaxation of the stack in our DFT code, 10 runs (225 atoms): 175 to 438 s each on 16 vCPUs (AMD EPYC, Intel Xeon)."]}